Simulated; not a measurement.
{"material": "amorphous Ge₁₇As₈Se₄₅Te₃₀", "family": "infrared chalcogenide glasses", "design": {"base": "Se", "second": "Ge", "second_percent": 17, "third": "As", "third_percent": 8, "fourth": "Te", "fourth_percent": 30}, "nominal_atomic_percent": {"As": 8.0, "Ge": 17.0, "Se": 45.0, "Te": 30.0}, "method": "A learned potential (a NEP) cooled 6 melts of about 100 atoms (starting temperature 1200 K) at 0.7 K/ps, under 0.3 GPa, and another, PET-MAD, annealed them. r²SCAN+rVV10 then relaxed each glass's atoms and volume at 0 K. The melts were cooled under a load, which was chosen to bring six trial glasses near their measured densities. So fast a quench leaves more disorder than a real glass has, and the composition may really crystallise or unmix. VASP then calculated the cells in r²SCAN+rVV10 at one k-point, without spin. A cell counts as relaxed if no force is over 0.15 eV/Å. A learned potential proposes how the ions follow a strain or a field, and directions in which it slides are pinned. That can leave one cell's modulus a fifth too high. The moduli are Voigt's averages, an upper bound. Neighbours are counted within 0.4 Å of the sum of their covalent radii but not across four-membered rings, and their means are over the atoms. The mean bond length averages each kind of bond's median. The formation energy is from the elements' crystals and molecules, whose runs had their own cutoff and k-meshes, with no correction. The electrons' responses are plain r²SCAN's. The spectrum is of independent electrons on a finer mesh, with the empty bands raised by HSE06's shift. Tauc's line is fitted where α is 100,000 to 400,000 per cm. The index is at 1550 nm, from that spectrum alone. The index leaves out the defects' absorption, below the Tauc gap or under 0.25 eV in r²SCAN. A nearly gapless cell's index can be a fifth from the others'.", "check_against_measurements": {"summary": "Against measurements on chalcogenide films and glasses, this method's mean error, and its root-mean-square error in a change, were: density 3% low and 4% (32 cases, and 1 with no value); Young's modulus 14% low and 20% (32 cases); index 7% high and 11% (18 cases); dielectric constant κ 4% high and 24% (8 cases, and 2 with no value); Tauc gap 22% low and 29% (27 cases). Over amorphous materials of all sorts, they were 1% high and 2% for 50 bond lengths, and 1% high and 13% for 53 coordination numbers. Between like materials the Tauc gap did no better than predicting no change. There were too few cases to judge dielectric constant κ. No formation energy or thermal conductivity was compared.", "properties": {"density": {"bar": "met", "least_change_taken_as_resolved": "10%"}, "Young's modulus": {"bar": "missed, with an error in a change of 20%, against a bar of 13% and 44% for predicting no change", "least_change_taken_as_resolved": "22%"}, "refractive index": {"bar": "missed, with an error in a change of 11%, against a bar of 3.5% and 22% for predicting no change", "least_change_taken_as_resolved": "13%"}, "mean bond length": {"bar": "missed, with an error in a change of 2.7% among films, against a bar of 2% and 22% for predicting no change", "least_change_taken_as_resolved": "4%"}, "mean coordination number": {"bar": "missed, with an error in a change of 13% (15% among films), against a bar of 10% and 69% for predicting no change", "least_change_taken_as_resolved": "17%"}}, "failed": {"Tauc gap, between like materials": "an error in a change of 29%, against a bar of 9% and 24% for predicting no change"}}, "remarks": ["Tauc's line is fitted to the cells' mean r²SCAN spectrum of independent electrons, raised by that much, where α is 100,000 to 400,000 cm⁻¹."], "density_g_per_cm3": {"mean": 4.692, "standard_error": 0.027, "cells": 6}, "youngs_modulus_gpa": {"mean": 15.918, "standard_error": 0.599, "cells": 6}, "refractive_index": {"mean": 3.031, "standard_error": 0.05, "cells": 4}, "static_dielectric_constant": {"mean": 13.231, "standard_error": 0.49, "cells": 4}, "tauc_gap_ev": {"mean": 1.111, "standard_error": 0.054, "cells": 4}, "mean_coordination": {"mean": 2.473, "standard_error": 0.013, "cells": 6}, "mean_bond_length_angstrom": {"mean": 2.502, "standard_error": 0.003, "cells": 6}, "formation_energy_ev_per_atom": {"mean": -0.062, "standard_error": 0.004, "cells": 6}, "reuss_lower_bound_on_youngs_modulus_gpa": 14.691, "neighbours": {"As": {"As": {"number": 0.125, "median_distance_angstrom": 2.494}, "Ge": {"number": 0.083, "median_distance_angstrom": 2.491}, "Se": {"number": 1.771, "median_distance_angstrom": 2.429}, "Te": {"number": 1.021, "median_distance_angstrom": 2.661}}, "Ge": {"As": {"number": 0.039, "median_distance_angstrom": 2.491}, "Se": {"number": 3.422, "median_distance_angstrom": 2.383}, "Te": {"number": 0.51, "median_distance_angstrom": 2.616}}, "Se": {"As": {"number": 0.315, "median_distance_angstrom": 2.429}, "Ge": {"number": 1.293, "median_distance_angstrom": 2.383}, "Se": {"number": 0.044, "median_distance_angstrom": 2.363}, "Te": {"number": 0.359, "median_distance_angstrom": 2.583}}, "Te": {"As": {"number": 0.272, "median_distance_angstrom": 2.661}, "Ge": {"number": 0.289, "median_distance_angstrom": 2.616}, "Se": {"number": 0.539, "median_distance_angstrom": 2.583}, "Te": {"number": 1.067, "median_distance_angstrom": 2.784}}}, "spectrum": {"note": "Near and below the gap it includes the defect states that so fast a quench leaves.", "photon_energy_ev": [0.1, 0.6, 1.1, 1.6, 2.1, 2.6, 3.1, 3.6, 4.1], "epsilon_2": [0.0, 0.0, 0.007, 2.713, 5.292, 7.917, 9.421, 9.264, 8.233]}, "notes_on_the_results": {"remarks": ["HSE06's highest filled and lowest empty levels at Γ, which may be a defect's, lie 1.55, 1.41, 1.23, 1.42 eV apart in the cells. It puts the six levels on each side of the gap 0.47 eV further apart, on average, than r²SCAN does.", "The cells' own indices are 3.040, 2.980, 3.163, 2.935, and those cells' mean density is 4.666 g/cm³."]}, "run_times": ["melt and quench on a learned NEP in LAMMPS, and an anneal on PET-MAD-S 1.6, 6 runs (100 atoms): 1,258 to 1,373 s each on 4 vCPUs (AMD EPYC).", "r²SCAN+rVV10 relaxation in VASP, 6 runs (100 atoms): 435 to 1,335 s each on 16 vCPUs (AMD EPYC).", "r²SCAN response to a field in VASP, 4 runs (100 atoms): 1,829 to 3,331 s each on 16 vCPUs (AMD EPYC, Intel Xeon).", "r²SCAN+rVV10 force constants in VASP, 4 runs (100 atoms): 662 to 3,562 s each on 16 vCPUs (AMD EPYC, Intel Xeon).", "r²SCAN+rVV10 elastic constants in VASP, 6 runs (100 atoms): 1,247 to 1,731 s each on 16 vCPUs (AMD EPYC).", "HSE06 levels in VASP, 4 runs (100 atoms): 233 to 570 s each on 16 vCPUs (AMD EPYC).", "r²SCAN optical spectrum in VASP, 4 runs (100 atoms): 514 to 1,939 s each on 16 vCPUs (AMD EPYC, Intel Xeon)."]}